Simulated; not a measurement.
{"title": "Co-reactant's ligand exchange, on amorphous InGaZnO₄ with 6.9 OH per nm²: first GaEt₃ binds at O–H and loses Et as C₂H₆; and in this step H₂O replaces the grafted group's Et with OH, releasing C₂H₆", "sort": "co-reactant's ligand exchange", "process": "Steps of this sort occur in a co-reactant's half-cycle of atomic layer deposition. These molecules and this surface are one of many combinations that were calculated for comparison, and need not be a working process.", "equation": "O–GaEt₂* + H₂O → O–GaEt(OH)* + C₂H₆", "notation": "A star marks what is bound to the surface. The atoms before a grafted atom count the surface's hydrogens that its ligands have taken, and it may be bonded to more. Et is ethyl.", "surface": "amorphous InGaZnO₄ with 6.9 OH per nm², carrying the product of O–H* + GaEt₃ → O–GaEt₂* + C₂H₆. Its Ga atom is bonded to two O of the face's own", "molecules": ["GaEt₃, triethylgallium (TEGa)", "H₂O, water", "C₂H₆, ethane"], "series": [{"series": "on several surfaces: first GaEt₃ binds at X–H and loses Et as C₂H₆; and in this step H₂O replaces the grafted group's Et with OH, releasing C₂H₆", "what_changes": "the surface", "here": "amorphous InGaZnO₄ with 6.9 OH per nm²"}, {"series": "on amorphous InGaZnO₄ with 6.9 OH per nm²: first MEt₃ binds at O–H and loses Et as C₂H₆; and in this step H₂O replaces the grafted group's Et with OH, releasing C₂H₆", "what_changes": "the central atom M", "here": "Ga"}, {"series": "on amorphous InGaZnO₄ with 6.9 OH per nm²: first GaL₃ binds at O–H and loses L as HL; and in this step H₂O replaces the grafted group's L with OH, releasing HL", "what_changes": "the ligand L", "here": "Et"}], "method": {"slab": "The slab was cut from a glass that the learned potential PET-MAD-S 1.6 quenched from the melt, and that r²SCAN+rVV10 relaxed to zero stress. Its lower part is held, and carries three split water molecules. That potential placed the water, and annealed the slab, and r²SCAN+rVV10 then chose among several forms. This is one patch of 1.2 nm² of one glass, whose sites differ from each other and from other patches'. For this record DFT relaxed all but the 49 held atoms of the slab's 119 (Ga₁₃In₁₂Zn₁₂C₄H₂₃O₅₅), in a periodic cell of 10.83 by 10.76 Å at 88° (1.16 nm²) that is 30 Å high.", "dft": "Plane-wave PAW DFT in our DFT code, with a cutoff of 540 eV (around which the plane waves fade out), the Γ point alone, Gaussian smearing of 0.01 eV and a dipole correction. Each gas is one molecule in a box, at the same cutoff. Structures were converged on r²SCAN+rVV10's own forces, to 0.03 eV/Å unless a doubt says otherwise, by our optimiser, in which a learned potential only chooses the next point. Each energy is then a single point with a search for lower electronic states, magnetic ones included. The values in HSE06-D3(BJ), rev-vdW-DF2, RPBE and ωB97M-V are such single points on r²SCAN+rVV10's structures, and not those methods' own minima or saddles. RPBE has no dispersion term, so can put a state that dispersion binds, as it does a large adsorbed molecule, far too high.", "search": "Paths were searched with the potential PET-MAD (PET-MAD-S 1.6, learned from r²SCAN without spin), with D3(BJ) added. From 5 choices of reacting atoms it relaxed 259 poses with the bonds half made, tried to climb from 39 of them to saddles, and drove the bonds from 20 other starts, and found 54 paths, repeats included. The choices were of these sorts: at the grafted Ga, with the molecule's hydrogen going straight to the Et; at the grafted Ga, with the molecule's proton passed on by an OH bonded to two Zn; at the grafted Ga, with the molecule's proton passed on by an OH bonded to one Ga and one In; at the grafted Ga, with the molecule's proton passed on by an OH bonded to one Ga. A second learned potential made 179 further searches for saddles and relaxed 200 poses of the adsorbed gas. 6 of the lowest paths were then tried in DFT. The record gives one that runs downhill from the gas if there is one, and otherwise the lowest, preferring those without side reactions. Each saddle has a negative curvature in DFT, and was followed down on both sides. A lower path, or another reaction altogether, may exist. Any barrier between the gas and the path's start wasn't searched for in DFT.", "zero_point_terms": "They are harmonic, from the vibrations of 16 atoms at and around the reacting bonds, with all the others held. Each is for r²SCAN+rVV10's own states, and needn't suit a method whose value is between others.", "warnings": "The optimiser's points go through the program's interface for dynamics, which can warn of a trajectory's energy whenever the search jumps to an unrelated structure. A real change of electronic state at a given structure shows against its single point, and is then listed as a doubt."}, "known_errors": ["This sort of step missed our check against measurements. Against 4 measured apparent activation energies, of silanes with silica's OH and of water with Al–CH₃, with zero-point terms added, r²SCAN+rVV10 was off by 0.27 eV on average (31% of their mean size), and too low in 2. On the same structures the error was 0.26 eV (30%) in HSE06-D3(BJ), 0.28 eV (33%) in rev-vdW-DF2, 0.48 eV (56%) in RPBE. Of 5 differences over 0.3 eV between those cases, r²SCAN+rVV10 had the right sign in 3, and was off by 0.45 eV (55%) on average. One reference was measured in supercritical CO₂, and one is our slope through two measured rates. No barrier of a metal precursor, or on a nitride, was checked. As a rough test of energies, one molecule's ligand exchanges in r²SCAN+rVV10 released this share of a whole cycle's measured heat, which includes the film's condensation: 72% for Al₂O₃.", "In 97 random steps of this kind, searched with one potential, a second search with twice the tries found a path more than 0.1 eV lower, or one with no barrier, in 16, where barriers averaged 0.9 eV. Three slower ones hadn't ended, and neither search can find a mechanism that wasn't among its routes.", "On our structures, mostly of non-metals, VASP's single points repeated 133 of r²SCAN+rVV10's barriers to 0.008 eV on average (1% of their mean size), and 159 reaction energies to 0.012 eV (1%). A finer k-mesh moved such values by under 0.01 eV on average (under 1%), and by 0.17 eV at most.", "Energies are electronic ones, extrapolated to no smearing, with no zero-point, thermal or entropy terms and no spin–orbit coupling. They hold for this slab and coverage, and the slab's size wasn't varied for this case."], "doubts": ["Some of these results are doubtful; see the notes after them."], "reacting_bonds": {"site_and_mechanism": "at the grafted Ga, with the molecule's hydrogen going straight to the Et", "bonds_to_form": ["H121–C107", "Ga105–O120"], "bonds_to_break": ["O120–H121", "Ga105–C107"]}, "outcome": "One saddle was found on the path.", "values": [{"quantity": "barrier", "definition": "The energy of the saddle less that of the adsorbed complex. The path itself starts 0.20 eV above the latter, and no barrier between those two was calculated.", "eV": {"r²SCAN+rVV10": 1.25, "HSE06-D3(BJ)": 1.35, "rev-vdW-DF2": 1.2, "RPBE": 1.17, "ωB97M-V": 1.46}, "agreement": "The slab's 4 methods with dispersion span 0.26 eV, or 21% of r²SCAN+rVV10's value.", "zero_point_term_to_add_eV": {"r²SCAN+rVV10": -0.09}}, {"quantity": "saddle's energy from the gas", "definition": "The energy of the saddle less that of the reactants apart. It's negative where the saddle lies below the gas's level.", "eV": {"r²SCAN+rVV10": 0.36, "HSE06-D3(BJ)": 0.55, "rev-vdW-DF2": 0.48, "RPBE": 0.97, "ωB97M-V": 0.62}, "agreement": "The slab's 4 methods with dispersion agree on the sign, and span 0.26 eV, or 72% of r²SCAN+rVV10's value. RPBE, without dispersion, has the same sign as r²SCAN+rVV10.", "zero_point_term_to_add_eV": {"r²SCAN+rVV10": 0.01}}, {"quantity": "reverse barrier", "definition": "The energy of the saddle less that of the path's end.", "eV": {"r²SCAN+rVV10": 1.54, "HSE06-D3(BJ)": 1.62, "rev-vdW-DF2": 1.57, "RPBE": 1.89, "ωB97M-V": 1.75}, "agreement": "The slab's 4 methods with dispersion span 0.21 eV, or 14% of r²SCAN+rVV10's value.", "zero_point_term_to_add_eV": {"r²SCAN+rVV10": -0.11}}, {"quantity": "adsorption energy", "definition": "The energy of the adsorbed complex less that of the reactants apart. It's negative where the gas binds. The value includes a change of the surface's own, in which O67–Zn73 and Zn75–O99 parted. Only places near the reacting sites were searched.", "eV": {"r²SCAN+rVV10": -0.89, "HSE06-D3(BJ)": -0.8, "rev-vdW-DF2": -0.73, "RPBE": -0.2, "ωB97M-V": -0.83}, "agreement": "The slab's 4 methods with dispersion agree on the sign, and span 0.16 eV, or 18% of r²SCAN+rVV10's value. RPBE, without dispersion, has the same sign as r²SCAN+rVV10.", "zero_point_term_to_add_eV": {"r²SCAN+rVV10": 0.1}}, {"quantity": "reaction energy", "definition": "The energy of the products apart less that of the reactants apart. It's negative where the step releases energy. The surface after was relaxed from this path's end, and may not be in its lowest form.", "eV": {"r²SCAN+rVV10": -0.9, "HSE06-D3(BJ)": -0.8, "rev-vdW-DF2": -0.87, "RPBE": -1.16, "ωB97M-V": -0.84}, "agreement": "The slab's 4 methods with dispersion agree on the sign, and span 0.10 eV, or 11% of r²SCAN+rVV10's value. RPBE, without dispersion, has the same sign as r²SCAN+rVV10.", "zero_point_term_to_add_eV": {"r²SCAN+rVV10": 0.08}}, {"quantity": "reaction energy to the lowest product found", "definition": "The same equation's energy, to the lowest product of a separate search over sites and conformers, which a learned potential proposed and DFT relaxed. No path to that product was calculated. This case's series take this value. Its route or site, before it relaxed: with the Ga set on two O of the face's, in a search over the places beside its anchor. In it O69 is bonded to Zn73, Ga81 and Ga84; Ga105 is bonded to O82, O99, O120 and C107; O120 is bonded to H122, Ga105 and Ga70.", "eV": {"r²SCAN+rVV10": -1.24, "HSE06-D3(BJ)": -1.07, "rev-vdW-DF2": -1.15, "RPBE": -1.35, "ωB97M-V": -1.09}, "agreement": "The slab's 4 methods with dispersion agree on the sign, and span 0.17 eV, or 14% of r²SCAN+rVV10's value. RPBE, without dispersion, has the same sign as r²SCAN+rVV10."}, {"quantity": "reaction energy before anything leaves", "definition": "The energy of the path's end less that of the reactants apart.", "eV": {"r²SCAN+rVV10": -1.18, "HSE06-D3(BJ)": -1.08, "rev-vdW-DF2": -1.09, "RPBE": -0.92, "ωB97M-V": -1.12}, "agreement": "The slab's 4 methods with dispersion agree on the sign, and span 0.10 eV, or 8% of r²SCAN+rVV10's value. RPBE, without dispersion, has the same sign as r²SCAN+rVV10.", "zero_point_term_to_add_eV": {"r²SCAN+rVV10": 0.12}}, {"quantity": "desorption energy of what leaves", "definition": "The energy of the products apart less that of the path's end. It includes the surface's relaxation afterwards, and no barrier to it was searched for.", "eV": {"r²SCAN+rVV10": 0.28, "HSE06-D3(BJ)": 0.27, "rev-vdW-DF2": 0.22, "RPBE": -0.24, "ωB97M-V": 0.29}, "agreement": "The slab's 4 methods with dispersion agree on the sign, and span 0.07 eV, or 25% of r²SCAN+rVV10's value. RPBE, without dispersion, has the opposite sign to r²SCAN+rVV10.", "zero_point_term_to_add_eV": {"r²SCAN+rVV10": -0.04}}], "rate_constants": {"about": "log₁₀ of rates in s⁻¹ over one saddle at one site, by harmonic transition-state theory. Each takes its method's energies, and r²SCAN+rVV10's quantum vibrations of the atoms that the zero-point terms cover, with those under 50 cm⁻¹ raised to that. The spread is that of the methods with dispersion. It isn't the whole error, since tunnelling, other paths, anharmonic motion and the other atoms' entropy are left out. None is given where a barrier is too low for the theory, or from a molecule that the method binds by under 3kT. They haven't been checked against measurements, and aren't rates of growth or etching.", "tables": [{"of": "From the gas over the saddle. It's for a free site and an ideal gas at 1 Torr, and holds while adsorbed molecules mostly desorb again. None is given where they would mostly fill the site.", "rates": [{"celsius": 100, "log10_per_second": {"r²SCAN+rVV10": null, "HSE06-D3(BJ)": -5.5, "rev-vdW-DF2": -4.5, "RPBE": -11.2, "ωB97M-V": -6.5}}, {"celsius": 200, "log10_per_second": {"r²SCAN+rVV10": -2.0, "HSE06-D3(BJ)": -4.0, "rev-vdW-DF2": -3.2, "RPBE": -8.5, "ωB97M-V": -4.8}, "spread_in_decades": 2.8}, {"celsius": 300, "log10_per_second": {"r²SCAN+rVV10": -1.4, "HSE06-D3(BJ)": -3.0, "rev-vdW-DF2": -2.4, "RPBE": -6.8, "ωB97M-V": -3.7}, "spread_in_decades": 2.3}, {"celsius": 400, "log10_per_second": {"r²SCAN+rVV10": -0.9, "HSE06-D3(BJ)": -2.3, "rev-vdW-DF2": -1.8, "RPBE": -5.5, "ωB97M-V": -2.9}, "spread_in_decades": 2.0}]}, {"of": "From the adsorbed complex over the saddle. The molecule can desorb instead, so this doesn't rank gases by how readily they react.", "rates": [{"celsius": 100, "log10_per_second": {"r²SCAN+rVV10": -3.2, "HSE06-D3(BJ)": -4.5, "rev-vdW-DF2": -2.5, "RPBE": -2.1, "ωB97M-V": -6.0}, "spread_in_decades": 3.5}, {"celsius": 200, "log10_per_second": {"r²SCAN+rVV10": 0.2, "HSE06-D3(BJ)": -0.9, "rev-vdW-DF2": 0.7, "RPBE": null, "ωB97M-V": -2.0}, "spread_in_decades": 2.7}, {"celsius": 300, "log10_per_second": {"r²SCAN+rVV10": 2.3, "HSE06-D3(BJ)": 1.5, "rev-vdW-DF2": 2.8, "RPBE": null, "ωB97M-V": 0.5}, "spread_in_decades": 2.3}, {"celsius": 400, "log10_per_second": {"r²SCAN+rVV10": 3.9, "HSE06-D3(BJ)": 3.1, "rev-vdW-DF2": 4.2, "RPBE": null, "ωB97M-V": 2.3}, "spread_in_decades": 1.9}]}, {"of": "Backwards from the path's end over the saddle. The molecule can desorb instead, so this doesn't rank gases by how readily they react.", "rates": [{"celsius": 100, "log10_per_second": {"r²SCAN+rVV10": -7.8, "HSE06-D3(BJ)": -8.8, "rev-vdW-DF2": -8.1, "RPBE": null, "ωB97M-V": -10.5}, "spread_in_decades": 2.7}, {"celsius": 200, "log10_per_second": {"r²SCAN+rVV10": -3.7, "HSE06-D3(BJ)": -4.6, "rev-vdW-DF2": -3.9, "RPBE": null, "ωB97M-V": -5.9}, "spread_in_decades": 2.2}, {"celsius": 300, "log10_per_second": {"r²SCAN+rVV10": -1.1, "HSE06-D3(BJ)": -1.8, "rev-vdW-DF2": -1.3, "RPBE": null, "ωB97M-V": -2.9}, "spread_in_decades": 1.8}, {"celsius": 400, "log10_per_second": {"r²SCAN+rVV10": 0.8, "HSE06-D3(BJ)": 0.2, "rev-vdW-DF2": 0.6, "RPBE": null, "ωB97M-V": -0.7}, "spread_in_decades": 1.5}]}]}, "states": {"about": "All of these are r²SCAN+rVV10's, unless a key names another method. An atom's number is its place in the cell, and a bonded neighbour is any atom within about 1.3 times the sum of the covalent radii, which at a saddle can be a mere contact. Energies count from the surface before the step, with any arriving gas far away. An imaginary wavenumber is from DFT's curvature along a direction that the optimiser's model gave, so its size is a lower limit. Stiff vibrations are the harmonic ones above 1300 cm⁻¹, of the atoms around the reacting bonds alone. A slab's gap and edges are those of the whole thin slab at its k-points, surface states and underside included, so they aren't the material's own. Where a molecule has no bound empty level, its LUMO is a state of its box. The dipole is the whole cell's, and is positive where its positive end is on top.", "in_order": [{"state": "the surface before the step", "is": "a minimum", "lengths_Å": {"Ga105–C107": 1.98}, "bonded_neighbours_Å": {"Ga105": "O82 1.93, O69 2.02, C114 1.97, C107 1.98", "C107": "H111 1.09, H112 1.10, C106 1.53, Ga105 1.98"}, "bader_charges_e": {"Ga105": 1.5, "C107": -0.34}, "gap_eV": {"r²SCAN+rVV10": 1.86, "HSE06-D3(BJ)": 2.74}, "band_edges_from_the_vacuum_eV": {"r²SCAN+rVV10": {"highest_filled": -5.9, "lowest_empty": -4.04}, "HSE06-D3(BJ)": {"highest_filled": -6.47, "lowest_empty": -3.72}}, "dipole_e_Å": -0.38}, {"state": "the arriving gas", "is": "a molecule of H₂O", "lengths_Å": {"O120–H121": 0.96}, "stiff_vibrations_per_cm": [1642, 3811, 3913], "bonded_neighbours_Å": {"O120": "H121 0.96, H122 0.96", "H121": "O120 0.96"}, "bader_charges_e": {"O120": -1.13, "H121": 0.57}, "homo_lumo_gap_eV": {"r²SCAN+rVV10": 7.22, "HSE06-D3(BJ)": 7.97}}, {"state": "the adsorbed complex", "is": "a minimum off the path, the lowest that was found with the gas whole, which may lie at another site", "energy_eV": -0.89, "lengths_Å": {"O120–H121": 0.97, "O120–Zn73": 2.04, "H122–O99": 1.53}, "bonded_neighbours_Å": {"Zn73": "O69 1.91, O94 1.98, O80 1.98, O120 2.04", "O99": "H100 0.96, In63 2.09", "O120": "H121 0.97, H122 1.03, Zn73 2.04", "H121": "O120 0.97", "H122": "O120 1.03"}, "bader_charges_e": {"Zn73": 1.35, "O99": -1.24, "O120": -1.26, "H121": 0.61, "H122": 0.66, "sum over the atoms from the gas": 0.01}, "gap_eV": {"r²SCAN+rVV10": 1.83, "HSE06-D3(BJ)": 2.72}, "dipole_e_Å": -0.27, "other_bonds_since_the_reactants": "Ga58–O67 and Zn73–O120 formed, and O67–Zn73 and Zn75–O99 parted"}, {"state": "the path's start", "is": "a minimum", "energy_eV": -0.68, "lengths_Å": {"H121–C107": 2.23, "Ga105–O120": 3.64, "O120–H121": 0.97, "Ga105–C107": 1.99}, "other_bonds_since_the_reactants": "Zn73–O120 formed"}, {"state": "the saddle", "is": "a saddle", "energy_eV": 0.36, "lengths_Å": {"H121–C107": 1.33, "Ga105–O120": 3.05, "O120–H121": 1.33, "Ga105–C107": 2.25}, "angles_deg": {"O120–H121–C107": 159, "Ga105–C107–H121": 67, "H121–O120–Ga105": 36, "C107–Ga105–O120": 57}, "imaginary_wavenumber_per_cm": 1011, "bonded_neighbours_Å": {"Ga105": "O69 1.84, O82 1.88, C114 1.95, C107 2.25", "C107": "H112 1.09, H111 1.10, H121 1.33, C106 1.54, Ga105 2.25", "O120": "H122 0.98, Zn73 1.98", "H121": "C107 1.33"}, "bader_charges_e": {"Ga105": 1.64, "C107": -0.37, "O120": -1.27, "H121": 0.41}, "gap_eV": {"r²SCAN+rVV10": 2.01, "HSE06-D3(BJ)": 3.13}, "dipole_e_Å": -0.21, "other_bonds_since_the_reactants": "Zn73–O120 formed, and O69–Ga84 parted"}, {"state": "the path's end", "is": "a minimum", "energy_eV": -1.18, "lengths_Å": {"H121–C107": 1.09, "Ga105–O120": 1.92, "O120–H121": 2.76, "Ga105–C107": 4.16}, "bonded_neighbours_Å": {"Ga105": "O69 1.85, O82 1.89, O120 1.92, C114 1.95", "C107": "H112 1.09, H111 1.09, H121 1.09, C106 1.52", "O120": "H122 0.98, Ga105 1.92, Zn73 2.06", "H121": "C107 1.09"}, "bader_charges_e": {"Ga105": 1.72, "C107": 0.05, "O120": -1.31, "H121": -0.01}, "gap_eV": {"r²SCAN+rVV10": 2.15, "HSE06-D3(BJ)": 3.24}, "dipole_e_Å": -0.47, "other_bonds_since_the_reactants": "Zn73–O120 formed, and O69–Ga84 and Zn75–O99 parted"}, {"state": "the surface after the step", "is": "a minimum", "lengths_Å": {"Ga105–O120": 1.92}, "stiff_vibrations_per_cm": [1453, 3037, 3081, 3490], "bonded_neighbours_Å": {"Ga105": "O69 1.85, O82 1.89, O120 1.92, C114 1.95", "O120": "H122 0.98, Ga105 1.92, Zn73 2.06"}, "bader_charges_e": {"Ga105": 1.72, "O120": -1.32}, "gap_eV": {"r²SCAN+rVV10": 2.14, "HSE06-D3(BJ)": 3.23}, "band_edges_from_the_vacuum_eV": {"r²SCAN+rVV10": {"highest_filled": -6.36, "lowest_empty": -4.21}, "HSE06-D3(BJ)": {"highest_filled": -7.16, "lowest_empty": -3.93}}, "dipole_e_Å": -0.51, "other_bonds_since_the_reactants": "Zn73–O120 formed, and O69–Ga84 and Zn75–O99 parted"}, {"state": "the leaving gas", "is": "a molecule of C₂H₆", "lengths_Å": {"H121–C107": 1.09}, "bonded_neighbours_Å": {"C107": "H112 1.09, H111 1.09, H121 1.09, C106 1.52", "H121": "C107 1.09"}, "bader_charges_e": {"C107": 0.06, "H121": -0.02}, "homo_lumo_gap_eV": {"r²SCAN+rVV10": 8.37, "HSE06-D3(BJ)": 8.77}}]}, "structures": {"about": "Positions in Å of the reacting groups and the atoms that hold them, with the vacuum along +z. The slab is periodic in its plane, so two bonded atoms may be printed a cell apart. The minima and saddles are r²SCAN+rVV10's.", "the path's start": "O69 -0.65 6.55 17.10; Zn73 -0.51 8.46 16.46; O82 0.83 4.33 17.08; Ga105 -0.01 5.29 18.51; C106 2.88 5.90 18.94; C107 1.49 6.07 19.57; H108 3.67 6.34 19.54; H109 3.11 4.84 18.83; H110 2.95 6.34 17.94; H111 1.46 5.55 20.53; H112 1.30 7.12 19.85; C114 -1.54 4.26 19.21; O120 1.29 8.56 17.57; H121 1.35 7.75 18.09; H122 2.12 8.61 17.02", "the saddle": "O69 -0.90 6.65 17.43; Zn73 -0.46 8.49 16.58; O82 0.75 4.42 16.95; Ga105 0.16 5.48 18.38; C106 3.51 6.28 18.11; C107 2.19 6.30 18.89; H108 3.89 7.29 17.95; H109 4.29 5.71 18.62; H110 3.36 5.86 17.11; H111 2.08 5.31 19.36; H112 2.22 6.99 19.74; C114 -0.51 4.52 19.95; O120 1.38 7.90 16.99; H121 1.56 7.02 17.97; H122 2.21 8.39 16.79", "the path's end": "O69 -1.10 6.79 17.61; Zn73 -0.57 8.54 16.65; O82 0.79 4.70 16.87; Ga105 0.56 6.14 18.08; C106 4.29 7.17 18.74; C107 3.76 8.42 19.43; H108 4.47 7.37 17.68; H109 5.23 6.84 19.19; H110 3.59 6.34 18.81; H111 3.61 8.25 20.50; H112 4.47 9.24 19.32; C114 1.08 5.70 19.91; O120 1.23 7.62 17.06; H121 2.81 8.75 19.01; H122 2.11 8.04 16.97"}, "notes_on_the_results": {"doubts": ["By the adsorbed complex, Ga58–O67 formed too. The equation doesn't show that, and the energies include it.", "Another proposed path, which might be lower, came to nothing in DFT. It reacted in another way first."]}, "run_times": ["search for the lowest product with the learned potential PET-MAD and D3(BJ), 2 runs (122 to 127 atoms): 733 to 1,088 s each on 16 vCPUs (AMD EPYC).", "first guesses at the step's saddles with the learned potential PET-MAD and D3(BJ), 2 runs (122 to 127 atoms): 532 to 565 s each on 16 vCPUs (AMD EPYC).", "relaxations with a learned potential, and not DFT, 3 runs (114 to 122 atoms): 34 to 57 s each on one shared H100.", "checks of the proposed structures with the learned potential PET-MAD and D3(BJ), 3 runs (122 to 127 atoms): 48 to 278 s each on 8 vCPUs (AMD EPYC).", "r²SCAN+rVV10 relaxation in our DFT code, with the learned potential PET-MAD choosing the steps, 19 runs (105 to 122 atoms): 54 to 205 s each on 16 vCPUs (AMD EPYC, Intel Xeon).", "r²SCAN+rVV10 single point in our DFT code, with a search for lower electronic states, 22 runs (105 to 122 atoms): 53 to 255 s each on 16 vCPUs (AMD EPYC, Intel Xeon, Intel Xeon 6975P-C, Intel Xeon Platinum 8259CL).", "r²SCAN+rVV10 relaxation of a molecule in our DFT code, with the learned potential PET-MAD choosing the steps, 4 runs (3 to 22 atoms): 12 to 38 s each on 8 vCPUs (AMD EPYC, Intel Xeon).", "r²SCAN+rVV10 single point of a molecule in our DFT code, with a search for lower electronic states, 4 runs (3 to 22 atoms): 15 to 35 s each on 8 vCPUs (AMD EPYC, Intel Xeon).", "relaxations with the learned potential PET-MAD and D3(BJ), 2 runs (114 to 119 atoms): 145 to 264 s each on 16 vCPUs (AMD EPYC, Intel Xeon).", "search for the step's paths with the learned potential PET-MAD and D3(BJ) (122 atoms): 5,245 s on 16 vCPUs (AMD EPYC).", "searches for saddles and their ends with a learned potential, and not DFT, 3 runs (122 atoms): 39 to 320 s each on one shared H100.", "turning groups about their bonds, with no energies: 2 s on 4 vCPUs (AMD EPYC).", "r²SCAN+rVV10 search for saddles and their ends in our DFT code, with the learned potential PET-MAD choosing the steps (122 atoms): 1,681 s on 16 vCPUs (AMD EPYC).", "rev-vdW-DF2 single point in our DFT code, with a search for lower electronic states, 2 runs (114 to 119 atoms): 35 to 88 s each on 16 vCPUs (AMD EPYC, Intel Xeon).", "RPBE single point in our DFT code, with a search for lower electronic states, 2 runs (114 to 119 atoms): 50 to 120 s each on 16 vCPUs (AMD EPYC, Intel Xeon).", "HSE06-D3(BJ) single point in our DFT code, with a search for lower electronic states, 2 runs (114 to 119 atoms): 18 to 19 s each on one H100.", "ωB97M-V single point in our DFT code, with a search for lower electronic states, 2 runs (114 to 119 atoms): 25 to 28 s each on one H100.", "rev-vdW-DF2 single point of a molecule in our DFT code, with a search for lower electronic states, 2 runs (3 to 8 atoms): 11 to 36 s each on 8 vCPUs (AMD EPYC, Intel Xeon).", "RPBE single point of a molecule in our DFT code, with a search for lower electronic states, 2 runs (3 to 8 atoms): 6 to 23 s each on 8 vCPUs (AMD EPYC, Intel Xeon).", "HSE06-D3(BJ) single point of a molecule in our DFT code, with a search for lower electronic states, 2 runs (3 to 8 atoms): 12 to 43 s each on 8 vCPUs (AMD EPYC, Intel Xeon).", "ωB97M-V single point of a molecule in our DFT code, with a search for lower electronic states, 2 runs (3 to 8 atoms): 34 to 105 s each on 8 vCPUs (AMD EPYC, Intel Xeon).", "rev-vdW-DF2 single points on 4 structures in our DFT code, with a search for lower electronic states (122 atoms): 175 s on 16 vCPUs (AMD EPYC).", "RPBE single points on 4 structures in our DFT code, with a search for lower electronic states (122 atoms): 302 s on 16 vCPUs (Intel Xeon).", "HSE06-D3(BJ) single points on 4 structures in our DFT code, with a search for lower electronic states (122 atoms): 72 s on one H100.", "ωB97M-V single points on 4 structures in our DFT code, with a search for lower electronic states (122 atoms): 104 s on one H100.", "r²SCAN+rVV10 force constants by finite differences in our DFT code, 5 runs (114 to 122 atoms): 1,141 to 2,482 s each on 16 vCPUs (Intel Xeon).", "r²SCAN+rVV10 force constants by finite differences in our DFT code, 2 runs (3 to 8 atoms): 35 to 300 s each on 8 vCPUs (AMD EPYC, Intel Xeon)."]}